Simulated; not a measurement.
{"what": "The passage of one In atom through monolayer h-BN with no defect.", "series": ["Metals through monolayer h-BN with no defect (the metal changes)", "In through monolayer h-BN with no defect, under biaxial tension (the strain changes)", "In through openings in monolayer h-BN (the opening changes)", "In through sheets with no defect (the sheet changes)"], "method": "Plane-wave PAW DFT in our DFT code, with a smooth cutoff about 510 eV, Gaussian smearing of 0.01 eV, a dipole correction and a search for lower electronic states at each minimum and top. Structures, and every value that names no other method, are from r²SCAN+rVV10 on Γ alone, at its own lattice constant. The values of HSE06+rVV10, rev-vdW-DF2, RPBE are single points at those structures, and not their own minima or saddles. HSE06's rVV10 has our DFT code's own fitted damping. RPBE has no dispersion. The periodic cell is neutral, with one guest, and the sheet free-standing, with no substrate, metal film or field. Energies are static, with no zero-point or thermal terms, and with collinear spin and no spin–orbit coupling.", "search": "The learned potential PET-MAD-S 1.6 proposed the structures: it dropped the atom on up to ten spots of each face (or of one, where they're alike) and put it at 16 random places in the sheet, all within 2.3 Å of the cell's middle, and relaxed 5 ways through, of which 2 had their minima relaxed in DFT. The minima and tops given here were then relaxed in r²SCAN+rVV10, with every atom free and the cell fixed, the tops by a climbing elastic band. The atom was also dropped on any of the usual sites that those lacked in r²SCAN+rVV10 itself. The path is the lowest over all those hops, which may be joined through copies by symmetry. Hops that looked far lower than the highest weren't climbed. No path was tried on which the atom stays behind in place of one of the sheet's, so a lower route may exist.", "lab_check": "The barriers are unchecked, as we found no measured one for a metal's passage through a known opening. Against related measurements, mostly on supported sheets or bulk crystals, r²SCAN+rVV10 missed two of our marks. Taking a top under the free atom's energy plus 0.3 eV as passable, it gave 4 of 5 reported outcomes (3 of them inferred with DFT's help), but not the only one that was blocked, Au at bilayer silica. For K on graphene it gave a binding 46% (0.46 eV) stronger, and a height just over 7% lower, than those on graphite, against marks of 25% and 7%. It met our marks on 6 bond lengths in graphene's holes (1.2% off on average; 4 are EXAFS fits of N-doped carbon powders) and on adatoms' sites and magnetism (5 of 6 right, but not Co's site).", "known_errors": "The search can miss a lower path or minimum. A second one, with other random starts and twice the effort, moved 5 of 58 random cases' barriers by over 0.1 eV: one down by 0.4 eV (53%), and four up by 8 to 14%. Another learned potential led DFT to a barrier over 0.1 eV lower in 2 of 27 (by 4 to 5%), and to such a deeper minimum in 1 of 28 (by 7% of its binding). Cells about twice as large moved 10 barriers by 0.05 eV on average (1.5% of their mean, but 45% of the smallest), and their binding energies by up to 7%, though the cases that depend most on the k-mesh weren't among them. In 4 cases VASP, on the same structures, differed by up to 0.02 eV in the barrier (at most 8%) and up to 0.13 eV in the binding energy (29% of that one).", "definitions": "A minimum counts if the guest has pulled none of the sheet's atoms from its place, or else only where no other was found. A landing is the lowest such one that an atom dropped from that side relaxed into, which can lie within the sheet, or at which the proposed paths stopped at over 0.5 Å from the middle on that side, if the way from there has the same top. A barrier is the path's top over that landing, so it leaves out the energy to get away again afterwards. The binding energy is the free atom's and the empty sheet's, less that of the deepest minimum that counts, which needn't lie on the path. A height is over the sheet's middle plane, as that lies about the atom. The solid metal is tetragonal In.", "empty_sheet": {"cell": "B36N36", "unstrained_lattice_constant_A": 2.499, "faces_are_alike": true, "widest_straight_channel_radius_to_the_nuclei_A": 1.44, "buckling_A": 0.01, "cell_moment_muB": {"r²SCAN+rVV10": 0.0, "HSE06+rVV10": 0.0, "rev-vdW-DF2": 0.0, "RPBE": 0.0}, "highest_filled_and_lowest_empty_level_from_the_upper_vacuum_eV": {"r²SCAN+rVV10": [-6.04, -0.84], "HSE06+rVV10": [-6.58, -1.03]}}, "free_atom_moment_muB": {"r²SCAN+rVV10": 1.0, "HSE06+rVV10": 1.0, "rev-vdW-DF2": 1.0, "RPBE": 1.0}, "energies": {"barrier_from_above_eV": {"r²SCAN+rVV10": 9.01, "HSE06+rVV10": 9.28, "rev-vdW-DF2": 8.98, "RPBE": 8.74}, "binding_energy_eV": {"r²SCAN+rVV10": 0.32, "HSE06+rVV10": 0.3, "rev-vdW-DF2": 0.29, "RPBE": -0.1}, "top_over_the_free_atom_eV": {"r²SCAN+rVV10": 8.69, "HSE06+rVV10": 8.98, "rev-vdW-DF2": 8.69, "RPBE": 8.84}, "deepest_minimum_over_the_solid_metal_eV": {"r²SCAN+rVV10": 2.32}, "top_over_the_solid_metal_eV": {"r²SCAN+rVV10": 11.33}}, "agreement": {"barrier_from_above": "The 4 functionals span 0.54 eV (6% of r²SCAN+rVV10's value), and agree on the sign.", "binding_energy": "The 4 functionals span 0.42 eV (131% of r²SCAN+rVV10's value), and differ in sign.", "top_over_the_free_atom": "The 4 functionals span 0.29 eV (3% of r²SCAN+rVV10's value), and agree on the sign."}, "rates": {"about": "log₁₀ of the passages a second of an atom at the upper landing, by Arrhenius's law with an assumed, and not calculated, attempt frequency of 10¹³ per second. It leaves out getting away on the far side, and the atom's leaving by easier ways.", "at_100_C": {"r²SCAN+rVV10": -108.7, "HSE06+rVV10": -112.3, "rev-vdW-DF2": -108.3, "RPBE": -105.0, "spread_in_decades": 7.3}, "at_400_C": {"r²SCAN+rVV10": -54.5, "HSE06+rVV10": -56.5, "rev-vdW-DF2": -54.2, "RPBE": -52.4, "spread_in_decades": 4.0}}, "landing_from_above": {"height_A": 3.0, "nearest_neighbours_A": {"N": [2.98], "B": [3.27, 3.28]}, "guest_hirshfeld_moment_muB": 0.81, "guest_bader_charge_e": 0.06, "largest_move_of_a_sheet_atom_A": 0.06, "cell_moment_muB": {"r²SCAN+rVV10": 1.0, "HSE06+rVV10": 1.0, "rev-vdW-DF2": 1.0, "RPBE": 1.0}, "highest_filled_and_lowest_empty_level_from_the_upper_vacuum_eV": {"r²SCAN+rVV10": [-2.97, -2.4], "HSE06+rVV10": [-3.11, -2.21]}}, "top_of_the_path": {"height_A": 0.64, "nearest_neighbours_A": {"N": [2.03, 2.16], "B": [2.12, 2.27]}, "guest_hirshfeld_moment_muB": 0.06, "guest_bader_charge_e": 1.18, "sheet_bonds_opened": ["B–N from 1.44 to 3.59 Å", "B–N from 1.44 to 3.65 Å"], "largest_move_of_a_sheet_atom_A": 2.72, "cell_moment_muB": {"r²SCAN+rVV10": 1.0, "HSE06+rVV10": 1.0, "rev-vdW-DF2": 1.0, "RPBE": 1.0}, "highest_filled_and_lowest_empty_level_from_the_upper_vacuum_eV": {"r²SCAN+rVV10": [-4.82, -2.97], "HSE06+rVV10": [-5.27, -2.79]}, "energy_of_bending_the_sheet_alone_eV": 13.32}, "path": {"about": "From above to below, in r²SCAN+rVV10. Energies count from the landing from above, and the images' include the smearing's entropy.", "steps": [{"minimum_eV": 0.0, "height_A": 3.0, "nearest_neighbours_A": {"N": [2.98], "B": [3.27, 3.28]}}, {"hop": "climbed", "top_eV": 9.01, "images_height_A": [3.0, 3.03, 2.9, 2.15, 0.64, -1.16, -2.21, -2.88, -3.0], "images_eV": [0.0, 0.01, 0.62, 7.24, 9.01, 7.96, 4.53, 0.31, 0.0], "images_cell_moment_muB": [1.0, 1.0, 1.0, 1.0, 1.0, 1.0, 1.0, 1.0, 1.0]}, {"minimum_eV": 0.0, "height_A": -3.0, "nearest_neighbours_A": {"N": [2.98], "B": [3.27, 3.28]}}], "higher_paths_tops_eV": [10.42]}, "structures": {"about": "Cartesian positions in Å, from r²SCAN+rVV10, of the guest and of 24 of the sheet's atoms about its way.", "cell": [[14.996, 0.0, 0.0], [-7.498, 12.987, 0.0], [0.0, 0.0, 14.0]], "empty": ["B 0.00 1.44 0.00", "N 1.25 0.72 0.00", "B -1.25 3.61 0.00", "N 0.00 2.89 0.00", "N -1.25 5.05 0.00", "B 1.25 -0.72 0.00", "N 2.50 -1.44 0.00", "B 2.50 1.44 0.00", "N 3.75 0.72 0.00", "B 1.25 3.61 0.00", "N 2.50 2.89 0.00", "B 3.75 -0.72 0.00", "N -3.75 0.72 0.00", "B -2.50 -2.89 0.00", "N -1.25 -3.61 0.00", "B -3.75 -0.72 0.00", "N -2.50 -1.44 0.00", "B -2.50 1.44 0.00", "N -1.25 0.72 0.00", "B -3.75 3.61 -0.01", "N -2.50 2.89 0.00", "B 0.00 -2.89 0.00", "B -1.25 -0.72 0.00", "N 0.00 -1.44 0.00"], "landing_from_above": ["In -0.94 0.55 3.02", "B 0.01 1.45 0.02", "N 1.25 0.72 0.01", "B -1.25 3.61 -0.01", "N 0.00 2.89 -0.03", "N -1.25 5.05 -0.01", "B 1.25 -0.72 0.01", "N 2.50 -1.44 0.01", "B 2.50 1.44 0.00", "N 3.75 0.72 0.01", "B 1.25 3.61 -0.02", "N 2.50 2.89 -0.01", "B 3.75 -0.72 0.01", "N -3.75 0.72 0.01", "B -2.50 -2.89 -0.02", "N -1.25 -3.61 -0.01", "B -3.75 -0.72 -0.01", "N -2.50 -1.45 -0.03", "B -2.50 1.45 0.02", "N -1.25 0.72 0.06", "B -3.75 3.61 0.01", "N -2.50 2.89 0.01", "B 0.00 -2.89 0.00", "B -1.25 -0.73 0.02", "N 0.00 -1.44 0.01"], "top_of_the_path": ["In -0.86 1.44 1.28", "B 0.73 0.19 2.31", "N 1.41 0.48 1.01", "B -1.30 3.75 -0.07", "N -0.12 3.13 0.44", "N -1.28 5.15 -0.39", "B 1.30 -0.82 0.31", "N 2.50 -1.43 -0.19", "B 2.50 1.41 0.59", "N 3.73 0.74 0.18", "B 1.18 3.68 0.34", "N 2.43 2.88 0.48", "B 3.74 -0.69 -0.07", "N -3.79 0.78 0.11", "B -2.50 -2.85 0.27", "N -1.27 -3.59 0.01", "B -3.71 -0.67 0.37", "N -2.46 -1.43 0.67", "B -2.66 1.63 0.16", "N -0.55 -0.42 2.34", "B -3.81 3.69 -0.42", "N -2.57 3.00 -0.22", "B 0.00 -2.90 -0.10", "B -1.07 -1.07 1.11", "N 0.05 -1.52 0.28"]}, "run_times": ["relaxation with r²SCAN+rVV10 in our DFT code (2 atoms): 4 s on 8 vCPUs (AMD EPYC).", "starting structures, relaxed by the learned potential PET-MAD-S 1.6 (72 atoms): 69 s on 4 vCPUs (AMD EPYC).", "r²SCAN+rVV10 relaxations in our DFT code, with searches for lower electronic states, 10 runs (72 to 73 atoms): 25 to 215 s each on 16 vCPUs (AMD EPYC).", "a search for resting places and paths, by the learned potential PET-MAD-S 1.6 (73 atoms): 512 s on 8 vCPUs (AMD EPYC).", "r²SCAN+rVV10 climbing elastic band in our DFT code, with a search for lower electronic states at its top, 2 runs (73 atoms): 820 to 1,611 s each on 16 vCPUs (AMD EPYC).", "single points in our DFT code, with searches for lower electronic states, by r²SCAN+rVV10, rev-vdW-DF2, RPBE, 4 runs (1 to 73 atoms): 69 to 274 s each on 16 vCPUs (AMD EPYC).", "HSE06+rVV10 single point in our DFT code, started from r²SCAN+rVV10's, with searches for lower electronic states, 3 runs (1 to 73 atoms): 19 to 37 s each on one H200.", "HSE06+rVV10 single point in our DFT code, started from r²SCAN+rVV10's, with searches for lower electronic states (73 atoms): 18 s on one H100.", "single points in our DFT code, with searches for lower electronic states, by r²SCAN+rVV10 (72 atoms): 58 s on 16 vCPUs (AMD EPYC).", "r²SCAN+rVV10 relaxation of the solid metal in our DFT code (1 atoms): 18 s on 8 vCPUs (AMD EPYC)."]}